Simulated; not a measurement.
{"formula": "Ti3SnC", "space_group": "Cmcm", "property": "surface energy and work function", "of": {"face": "(0 0 1)", "terminations": ["Ti, with C at 0.33 Å beneath it as cut", "TiSn, with Ti at 1.80 Å beneath it as cut"]}, "method": {"name": "r²SCAN on a slab", "program": "dft", "known_error": "In our r²SCAN tests, work functions were 0.2 eV too low on average and up to 0.7 (37 faces of 16 crystals), and five elements' mean surface energies within 21% of measurement; compounds' are untested."}, "notes": ["The surface stress is rough: in our test on one face of a metal, it went from 0.8 to 1.9 N/m with the mesh and the thickness.", "The cut breaks 22.1 Ti–Ti (2.93 to 3.09 Å), 16.6 Ti–Sn (2.86 Å) and 5.5 Ti–C (2.16 Å) bonds per nm², for the two new faces together.", "The slab's two sides differ, so its energy and stress are their means, and any pair of numbers is in the order of the terminations.", "The slab is bare and stoichiometric. A learned potential (PET-OMat) chose its cut and starting positions, from which r²SCAN relaxed it, with its middle held. A reconstruction may have been missed, and no other thickness was tried.", "The values leave out spin–orbit coupling."], "structure": {"cell": {"a": 3.175, "b": 11.408, "c": 8.516}, "sites": [["Ti", "4c", 0, 0.0304, 0.25], ["Ti", "8f", 0, 0.3823, 0.0391], ["Sn", "4c", 0, 0.7448, 0.25], ["C", "4a", 0, 0, 0]], "relaxed_in": "r²SCAN", "starting_structure": "a calculated one from the Alexandria database", "slab": {"atoms": 20, "thickness_A": 17.0, "surface_cell": {"a": 3.18, "b": 5.92, "gamma": 74.4}}}, "values": {"mean_surface_energy_J_per_m2": 2.01, "work_function_eV": [3.67, 4.12], "mean_tensile_surface_stress_averaged_over_directions_N_per_m": 3.0, "outer_atoms_move_out_from_slab_middle_A": [{"Ti": -0.05}, {"Ti": -0.16, "Sn": 0.2}]}, "ground_state": {"method": "r²SCAN", "program": "dft", "energy_above_hull_meV_per_atom": 0, "magnetic_order": "none"}, "run_times": {"this_property": ["The learned potential PET-OMat, first guess at the structure, which DFT may not use (10 atoms): 8 s on 4 vCPUs (Intel Xeon).", "The learned potential PET-OMat, screening and relaxations of candidate slabs, 3 runs (at most 112 atoms): from 29 s (1 face) to 4.0 min (14 faces) on 16 vCPUs, summing to 5.3 min.", "r²SCAN relaxation in a fixed cell, 5 runs (cell with vacuum): from 23 s (30 atoms, 60 k-points, 4 steps) to 92 s (30 atoms, 48 k-points, 6 steps) on 16 vCPUs, summing to 4.5 min.", "r²SCAN single point, 8 runs: from 21 s (10 atoms, 1,440 k-points) to 89 s (30 atoms, 108 k-points, cell with vacuum) on 16 vCPUs (AMD EPYC), summing to 6.2 min.", "Together these used 4.3 vCPU-hours.", "These runs were for 5 cuts of its faces together."]}}